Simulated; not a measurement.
{"film": "amorphous InGaZnO₄ of low density (5.24 g/cm³)", "defect": "one added H", "series": "Added H atoms in amorphous InGaZnO₄ of low density (5.24 g/cm³), from site to site", "method": "Plane-wave PAW DFT in our DFT code, at the one k-point (¼, ¼, ¼) and at the film's own fixed lattice. r²SCAN found the structures, with the middle of a smooth cutoff at 330 eV in the searches and then at 540 eV. HSE06, DD-PBE0 and HISS are single points at those structures, at 510 eV. DD-PBE0 has 1/ε∞ = 0.307 of exact exchange, by the film's calculated ε∞, and HISS is a double range-separated hybrid. An even number of electrons was relaxed without spin, and then tested for a lower magnetic state in r²SCAN, but in the hybrids only at saddles with a narrow gap. \"HSE06, relaxed\" is no single point, but has each structure converged again in HSE06. At each charge DFT relaxed starting structures about the site, and for a full shell that stayed there a learned potential proposed more. The lowest form at the site was taken, which needn't be the lowest in the cell. Where hops were searched, it then settled, step by step, into any lower minimum that it reaches with its electrons kept, either over less than 0.2 eV or, if that minimum is no hop away, by a way no higher than its lowest hop. Values are for the settled form unless they say otherwise. H was searched throughout one sphere, of radius 3.5 Å about an O, so its forms lie at different places. At +1 it's a hydroxyl. At −1 it was searched as H⁻ on metal, and separately as a hydroxyl beside two electrons that metals trap within 4.2 Å of the H, and a level takes the lower of those in each method unless it says otherwise. That second search mostly began by drawing two metals together as the O between them made way. It had no learned potential, hops or settling, so how fast its form arises is unknown, and charge 0 wasn't started from it. A formation energy has the Fermi level at the conduction edge, counts O from ½O₂ and H from ½H₂ at rest, and has Kumagai and Oba's correction for a charge's images. A level (q/q′) is the Fermi level at which those charges tie. Levels are counted from the same method's conduction edge in the perfect cell, with its atoms at rest, so a negative one is in the gap and a positive one in the band. That edge is at Γ, from a 2×2×2 mesh. Electrons that spread over more than a quarter of the atoms are the band's, and give no value. Atoms' shares and charges, lengths and harmonic wavenumbers are r²SCAN's. A free energy adds the ideal gas and three modes for each atom that comes or goes, and no other change in the film's vibrations or edges. To see whether the glass itself had relaxed, each full shell's form was undone, with any missing O put back in the best of up to 25 holes. A form one hop away wasn't, and may include such a gain. It's the end of one of the lowest few hops, and others may end lower. In, Ga and Zn count as bonded to O within 2.65, 2.35 and 2.5 Å, and to H within 2.45, 2.2 and 2.25. A bond to O is broken or made if it passes that by 0.15 Å on both sides. Coordinates are in Å from the O, the vacant site, the H or the middle of two H.", "film's_making": "The film is modelled by 8 cubic, periodic and stoichiometric cells of 168 atoms, with no surface and no hydrogen of their own. A learned potential cooled each from a melt, at 10 K/ps from 1,900 to 700 K, in a swollen box that it then released, which left it less dense, with wider voids. r²SCAN relaxed the cells to zero pressure, though a cube keeps a shear stress of about 1 GPa, and aged them: it put a vacancy (neutral, and +2) or a proton at each O, or a hydride beside each metal atom, relaxed, undid that and relaxed again, and kept any form that was over 0.04 eV lower with no O–O or metal–metal bond. A wider search can still find lower ones. A sputtered or ALD film isn't made so, and its structure may differ.", "known_errors": "At 34 sites r²SCAN's search was repeated with twice the effort and another seed. Of their 60 forms, 49 kept their energy within 0.05 eV. Seven came out lower, by up to 0.4 eV (about 30% of r²SCAN's gap), and four higher, by up to 0.75. Forms in five compositions were relaxed again in cells eight times as large, in r²SCAN at the lower cutoff and with no new search. Some bare vacancies then gave their electrons to the band, and fell by 0.4 to 1.5 eV (30% of r²SCAN's gap or more), so the small cell can hold forms that a film wouldn't. They were all three neutral ones whose filled level lay within 0.3 eV of the conduction edge, three of 13 from there to 0.7, and seven of nine at +1 within 0.6, but none of 13 deeper forms. With electrons kept at the defect, 39 levels moved by 0.05 eV (root mean square; 4% of that gap), and 81 formation energies by 0.06, but 20 others, in which more than five atoms move over 0.5 Å, by 0.18 (15%). At the same structures, 16 r²SCAN levels differed in VASP by 0.04 eV, and 40 formation energies by 0.07 (root mean squares; 3 and 5% of the gap). From each method's conduction edge, 29 levels lay on average 0.57 eV higher in r²SCAN than in the RPA with G₀W₀'s edge, and 0.40 higher in HSE06 (19 and 14% of G₀W₀'s gap). DD-PBE0's and HISS's differed from the RPA's by 2 and 5% of it (root mean squares), though their gaps are 17% wider. Those tests were made before the hydroxyl was searched at −1. With about twice the starts its energy stayed within 0.05 eV at 17 of 24 sites, fell at six, by up to 0.3 eV (about 25% of r²SCAN's gap), and rose at one, by 0.4. A site then also starts from the whole cell's other minima, which lowered about one in eight, by a median of 0.3 eV and up to 1.2. Others may be missed by as much. In cells eight times as large, 20 forms with two electrons trapped beside one H were relaxed again too. Five of the nine whose filled level lay over r²SCAN's conduction edge or within 0.3 eV of it gave them to the band, but none of 11 deeper ones. With their electrons kept, their levels moved by 0.05 eV (root mean square; 3% of r²SCAN's gap). With the hydroxyl, 13 r²SCAN levels differed in VASP by 0.02 eV (2% of the gap), and 11 lay on average 0.57 eV over the RPA's, HSE06's 0.36 over, DD-PBE0's 0.04 under and HISS's 0.06 over (19, 12, 1 and 2% of G₀W₀'s gap). The correction for images puts its whole charge at the H, which by a model of two point charges lowers its level by about 0.02 eV.", "lab_check": "We found no measured thermodynamic level or formation energy of this defect in an amorphous film, so those and their trends with composition are unchecked. r²SCAN and HSE06 make H a shallow donor in crystalline ZnO, In₂O₃ and β-Ga₂O₃, as H or muonium is observed to be, while DD-PBE0 and HISS put its (+1/−1) level 0.3 eV under β-Ga₂O₃'s conduction edge. In dense amorphous InGaZnO₄ each method makes the lowest H⁺ stabler than the lowest H⁻ up to the conduction edge, in all eight cells, and in HSE06 no neutral atom was stable at any of 58 sites, as measured carriers and muons imply. A hydroxyl beside two trapped electrons, which was searched after that check, is stabler than the cell's lowest H⁺ at the edge in one of them in DD-PBE0 and HISS, and in none in r²SCAN or HSE06. With no bar set, H⁻'s filled level there (at the 50 or so sites where it stood out from the valence band) was on average 27% shallower in HSE06 than a measured state that grows with H but may be OH's, and 3 to 6% deeper in HISS and DD-PBE0. Five of hydrogen's harmonic wavenumbers in crystalline ZnO and In₂O₃ were 5.3% from measured ones in r²SCAN (root mean square, with the stretches' anharmonicity taken out), which just misses our bar of 5%. HSE06's gap of amorphous InGaZnO₄ is 21% under measured ones, and DD-PBE0's and HISS's are 8 to 9% over.", "cell": {"atoms": "In24 Ga24 Zn24 O96", "side_Å": 13.5, "film's_density_g/cm³": 5.24}, "site": "cell 4, site 124, an O that was chosen at random, apart from its cell's others", "cell's_gap_eV": {"r²SCAN": 1.56, "HSE06": 2.66, "DD-PBE0": 3.91, "HISS": 3.53, "HSE06, relaxed": 2.73}, "calculated_static_permittivity_in_the_correction": 10.0, "charges": [{"charge": "+1", "starting_structures": "52, of which 13 went to another place or bonding", "hydrogen_is": "a hydroxyl", "hydrogen": [{"nearest_O_Å": 0.971, "next_O_Å": 2.15, "between_those_O_Å": 3.04, "nearest_O's_metals": "Zn at 2.03 Å (4 O), Zn at 2.11 Å (4 O), Zn at 2.12 Å (4 O)", "Bader_charge_e": 0.58}], "from_the_chosen_site_Å": 3.52, "film's_change": {"furthest_move": "In by 1.22 Å", "move_over_0.5_Å": "1 In and 3 O", "bonds_broken": "2 In–O", "bonds_made": "1 In–O and 1 Zn–O"}, "atoms_within_3.5_Å_xyz": "H 0.00 0.00 0.00; O -0.35 -0.87 -0.26; O 1.21 1.73 -0.39; Zn -0.63 -0.55 -2.32; Zn 1.30 -2.21 -0.19; Zn -1.38 -1.87 1.17; O 2.54 -0.74 0.14; In 2.21 1.01 1.28; In 2.08 1.03 -2.22; O 1.15 -0.58 -3.07; O 0.93 1.41 2.92; O -1.44 -0.99 2.95; Zn -2.56 1.91 -1.43", "H's_wavenumbers_cm⁻¹": [3626, 912, 751], "formation_energy_eV": {"r²SCAN": -1.03, "HSE06": -0.79, "DD-PBE0": -0.29, "HISS": -0.5, "HSE06, relaxed": -0.74}, "of_which_the_images'_correction_in_r²SCAN_eV": 0.12, "to_add_for_a_free_energy_eV": {"for its H, against 0.05 bar of H₂": {"100 °C": 0.44}}}, {"charge": "0", "searched_without": "any start from the hydroxyl beside trapped electrons, which with one electron may be a form too, and the lowest", "starting_structures": "2, of which 1 gave electrons to the conduction band", "hydrogen_is": "H on metal", "hydrogen": [{"nearest_O_Å": 2.272, "its_metals": "Zn at 1.69 Å (4 O), In at 2.18 Å (5 O)", "Bader_charge_e": -0.22}], "from_the_chosen_site_Å": 2.41, "film's_change": {"furthest_move": "O by 0.98 Å", "move_over_0.5_Å": "1 O and 2 Zn", "bonds_broken": "2 Zn–O", "bonds_made": "1 Zn–O"}, "formation_energy_eV": {"r²SCAN": 2.28, "HSE06": 2.63, "DD-PBE0": 2.73, "HISS": 2.83}}, {"charge": "−1", "searched_as": "H⁻ on metal", "starting_structures": "45, of which 13 went to another place or bonding and 4 gave electrons to the conduction band", "hydrogen_is": "H on metal", "hydrogen": [{"nearest_O_Å": 2.441, "its_metals": "Zn at 1.83 Å (4 O), In at 1.90 Å (5 O)", "Bader_charge_e": -0.47}], "from_the_chosen_site_Å": 2.29, "film's_change": {"furthest_move": "O by 1.07 Å", "move_over_0.5_Å": "2 O and 2 Zn", "bonds_broken": "3 Zn–O", "bonds_made": "1 Ga–O and 1 Zn–O"}, "atoms_within_3.5_Å_xyz": "H 0.00 0.00 0.00; Zn -1.71 -0.27 -0.60; In 0.58 1.59 -0.85; O -1.99 0.50 1.33; O 1.56 -2.08 -0.16; O -1.24 1.25 -1.94; Zn 1.33 -1.37 -1.93; Ga 2.39 -0.95 0.97; O -1.52 -2.24 -0.69; O 2.66 0.78 0.38; In -0.57 -0.38 2.74; O 1.86 0.44 -2.14; O 0.42 2.69 0.97; O 1.49 -0.42 2.54; In -0.12 -3.21 0.45; In 1.83 1.68 2.21; Zn -1.44 2.35 1.88; O -0.93 -2.43 2.27", "H's_wavenumbers_cm⁻¹": [1279, 1039, 672], "highest_filled_Kohn–Sham_level_with_over_8%_on_H,_where_near_or_over_the_valence_edge_eV": {"r²SCAN": -0.91, "HSE06": -1.85, "DD-PBE0": -3.03, "HISS": -2.57, "HSE06, relaxed": -1.92}, "formation_energy_eV": {"r²SCAN": 1.33, "HSE06": 1.16, "DD-PBE0": 0.66, "HISS": 0.88, "HSE06, relaxed": 1.13}, "of_which_the_images'_correction_in_r²SCAN_eV": 0.11, "a_lower_form_one_hop_away": {"hop": "from H on metal to a hydroxyl", "barrier_in_r²SCAN_eV": 1.12, "formation_energy_eV": {"r²SCAN": 1.08, "HSE06": 0.82, "DD-PBE0": 0.34, "HISS": 0.68, "HSE06, relaxed": 0.77}}, "to_add_for_a_free_energy_eV": {"for its H, against 0.05 bar of H₂": {"100 °C": 0.3}}}, {"charge": "−1", "searched_as": "a hydroxyl beside two trapped electrons", "starting_structures": "96, of which 33 gave electrons to the conduction band, 16 went to another place or bonding and 8 trapped their charge elsewhere in the film", "hydrogen_is": "a hydroxyl", "hydrogen": [{"nearest_O_Å": 0.962, "next_O_Å": 2.98, "between_those_O_Å": 3.08, "nearest_O's_metals": "Zn at 2.05 Å (4 O), In at 2.16 Å (5 O)", "Bader_charge_e": 0.55}], "trapped_electrons": {"of_the_highest_filled_level": "Ga with 3 O has 19% (and gains 0.62 e), In with 4 O has 18% (and gains 0.50 e)", "closest_of_those_metals": "Ga–In at 2.64 Å, against 3.16 in the perfect film"}, "from_the_chosen_site_Å": 3.3, "film's_change": {"furthest_move": "O by 1.66 Å", "move_over_0.5_Å": "4 O and 2 Zn", "bonds_broken": "1 Ga–O", "bonds_made": "2 In–O and 1 Ga–O"}, "atoms_within_3.5_Å_xyz": "H 0.00 0.00 0.00; O -0.09 0.82 -0.50; Zn 0.41 0.98 -2.48; In 0.87 2.60 0.28; Ga -2.01 -1.98 -0.36; In -2.53 0.35 -1.49; O 1.14 1.64 2.21; Zn 1.51 -0.33 2.68; Zn 1.13 -3.04 0.26; O 1.08 -2.24 2.11; O 2.37 -2.07 -0.91; O -2.34 -1.91 1.47; O -0.66 -3.24 -0.61; O 1.41 2.51 -1.85", "H's_wavenumbers_cm⁻¹": [3792, 729, 437], "trapped_electrons'_Kohn–Sham_level_eV": {"r²SCAN": -0.57, "HSE06": -1.25, "DD-PBE0": -2.35, "HISS": -1.82, "HSE06, relaxed": -1.31}, "formation_energy_eV": {"r²SCAN": 0.28, "HSE06": 0.22, "DD-PBE0": -0.18, "HISS": 0.26, "HSE06, relaxed": 0.19}, "of_which_the_images'_correction_in_r²SCAN_eV": 0.1, "relaxed_at_+1,_in_r²SCAN_at_the_lower_cutoff": {"over_the_form_given_at_+1_eV": 1.47, "film's_furthest_atom_from_its_first_place_Å": 1.23}}], "level_(+1/−1)_from_the_conduction_edge_eV": {"r²SCAN": 0.66, "HSE06": 0.51, "DD-PBE0": 0.05, "HISS": 0.38, "HSE06, relaxed": 0.47}, "that_level_with_each_form_at_−1_eV": {"searched as H⁻ on metal": {"r²SCAN": 1.18, "HSE06": 0.98, "DD-PBE0": 0.47, "HISS": 0.69, "HSE06, relaxed": 0.94}, "searched as a hydroxyl beside two trapped electrons": {"r²SCAN": 0.66, "HSE06": 0.51, "DD-PBE0": 0.05, "HISS": 0.38, "HSE06, relaxed": 0.47}}, "that_level_with_the_lower_forms_one_hop_away_eV": {"r²SCAN": 0.66, "HSE06": 0.51, "DD-PBE0": 0.05, "HISS": 0.38, "HSE06, relaxed": 0.47}, "stable_charge_at_the_conduction_edge,_before_any_hop": {"r²SCAN": "+1", "HSE06": "+1", "DD-PBE0": "+1", "HISS": "+1", "HSE06, relaxed": "+1"}, "those_methods_agree_on_it": true, "notes": ["At charge +1, it settled outside the places or the bonding that were searched, and the values are for where it went.", "At charge +1, the film doesn't go back once the defect is undone, but in r²SCAN stays 0.37 eV over where it began.", "At charge 0, in relaxed HSE06, the electrons lie in the conduction band, so there is no value.", "At charge 0, the program warns of gap_may_close in relaxed HSE06.", "At charge 0, relaxing in HSE06 led to another structure, with a move of 3.0 Å, so that has no value.", "In the first form at −1, the film doesn't go back once the defect is undone, but in r²SCAN stays 0.39 eV over where it began.", "In the second form at −1, the film doesn't go back once the defect is undone, but in r²SCAN stays 1.32 eV over where it began."], "note_on_the_runs": "A run of rough relaxations has up to four, with the time of all and the steps of the longest.", "run_times": ["rough r²SCAN relaxations of a search, in our DFT code, 32 runs (168 to 169 atoms): 59 to 1,481 s each on 8 vCPUs (AMD EPYC, Intel Xeon).", "relaxations with a learned potential, and not DFT, 2 runs (169 atoms): 8 s each on one shared H100.", "r²SCAN relaxation and single point, in our DFT code, 7 runs (168 to 169 atoms): 194 to 476 s each on 8 vCPUs (AMD EPYC, Intel Xeon).", "single points in HSE06, DD-PBE0, HISS, with the search for lower states, in our DFT code, 3 runs (169 atoms): 42 to 168 s each on one H200.", "HSE06 relaxation and single point, in our DFT code, 3 runs (169 atoms): 21 to 84 s each on one H200.", "r²SCAN force constants by finite differences, in our DFT code, 3 runs (169 atoms): 300 to 1,028 s each on 8 vCPUs (AMD EPYC, Intel Xeon).", "the molecule H₂ in each method, in our DFT code (2 atoms): 47 s on one H200.", "rough r²SCAN relaxations of a search, in our DFT code, 26 runs (168 to 169 atoms): 198 to 4,244 s each on 4 vCPUs (AMD EPYC, Intel Xeon).", "single points in HSE06, DD-PBE0, HISS, with the search for lower states, in our DFT code, 2 runs (168 to 169 atoms): 43 to 52 s each on one H100.", "HSE06 relaxation and single point, in our DFT code, 2 runs (168 to 169 atoms): 23 to 28 s each on one H100.", "rough r²SCAN relaxations of a search, in our DFT code (168 atoms): 11 s on one H200.", "r²SCAN relaxation and single point, in our DFT code (168 atoms): 18 s on one H200.", "single points in r²SCAN, HSE06, DD-PBE0, HISS, with the search for lower states, in our DFT code (168 atoms): 125 s on one H200.", "single points in HSE06, with the search for lower states, in our DFT code (168 atoms): 43 s on one H100."]}